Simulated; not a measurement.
{"formula": "Fr2AmF8", "space_group": "I4/mmm", "property": "electric field gradients and quadrupole couplings", "method": {"name": "r²SCAN", "program": "dft", "known_error": "In our tests on 74 crystals, none a known magnet or with a U, 83 quadrupole couplings lay typically 10% from the measured ones, but small ones can be far off, and in four salts with nearly degenerate d orbitals Fe's Mössbauer splittings were mostly 1.6 to 3 times too large."}, "notes": ["The gradients are for atoms at rest. Vzz is the tensor's principal value of largest size.", "Spin–orbit coupling is left out, which can move the gradients at and beside Am. In our tests it moved some heavy elements' by next to nothing, and Bi's in Bi₂Se₃ by over half.", "We haven't compared a gradient at Fr with measurement, so the known error doesn't cover it.", "The gradients are those of the magnetic state, whose order, uneven filling of the orbitals or slight distortion can give a site a gradient or an asymmetry that the structure's symmetry forbids. Where it makes a site's atoms differ, the largest is given.", "The remaining notes are on the crystal's structure and ground state.", "Nearly all the compounds of Am and Fr from which the hull is built are copies of like elements' compounds, so a missing competing phase is likelier than usual.", "A partly filled 5f shell has several states in r²SCAN, and a calculation can end in one that is up to 0.1 eV per atom above the lowest, with another gap and another ranking of the magnetic orders. In our tests against measurement, r²SCAN bound trivalent americium too weakly, by about 0.8 eV for each Am atom, and tetravalent by 0.4. So it can make americium divalent where it really isn't.", "The ground state's moments on americium are the spins alone, without the orbital moments that spin–orbit coupling brings. In trivalent americium, the usual kind, the orbital moment cancels the spin, so americium may really have no moment.", "r²SCAN puts the filled 5f levels of americium too high and the empty ones too low, so the real gap may be much wider than r²SCAN's, as it was by 1.5 to 2 eV in our tests of three dioxides.", "r²SCAN can choose the wrong magnetic order, or give one to a crystal that really has none."], "caution": "The crystal's structure or ground state is in some doubt; see the notes after the results.", "structure": {"cell": {"a": 7.215, "c": 11.19}, "sites": [["Fr", "4d", 0, 0.5, 0.25], ["Am", "2a", 0, 0, 0], ["F", "16m", 0.1693, 0.1693, 0.1091]], "relaxed_in": "r²SCAN", "starting_structure": "a guess, made by putting other elements into another crystal's structure, with its cell estimated from like compounds, by learned potentials and a fit to DFT's volumes"}, "values": {"sites": {"Fr": {"Vzz_1e21_V_per_m2": 9.21, "asymmetry": 0.0}, "Am": {"Vzz_1e21_V_per_m2": null}, "F": {"Vzz_1e21_V_per_m2": 13.6, "asymmetry": 0.06, "Vzz_axis": "towards a neighbouring Am"}}}, "ground_state": {"method": "r²SCAN", "program": "dft", "energy_above_hull_meV_per_atom": 28, "magnetic_order": "ferromagnetic", "kind_of_order_is_decided_in_this_method": false}, "notes_on_the_results": {"notes": ["In 10²¹ V/m², Vzz comes out as −1.13 (asymmetry 0.00) at Am. That isn't given as a value, since the f shell may be partly filled, and this calculation can't be relied on for which of its orbitals are filled.", "Among the atoms of F, Vzz lies along 4 different directions.", "By Löwdin's projections, F's p orbital along the axis of Vzz holds 1.70 electrons, and the two across it 1.90 each on average. These counts move charge from anions to cations, so they compare only between sites with like neighbours, and to about 0.03 electron. In our tests an imbalance of under 0.2 electron followed the gradient poorly.", "The remaining notes are on the crystal's structure and ground state.", "The magnetic order is undecided, since the lowest states are too close to rank with confidence. The spins lie 7.2 Å or more apart and hardly couple, so they would be paramagnetic at all but the lowest temperatures.", "The gap depends on the order: in r²SCAN and on the same k-points, another state, with opposed spins and no net moment, has a gap that is 0.10 eV wider."]}, "run_times": {"this_property": ["r²SCAN single point with electric field gradients (11 atoms, 128 k-points, spin-polarised): 87 s on 4 vCPUs (Intel Xeon).", "r²SCAN single point (11 atoms, 128 k-points, spin-polarised): 61 s on 4 vCPUs (Intel Xeon).", "Together these used 9.9 vCPU-minutes."]}}